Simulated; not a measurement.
{"formula": "Sb2Se3", "space_group": "Pnma", "property": "relaxed structure and ground state", "method": {"name": "PBEsol", "program": "VASP 6.6.1", "in_general": "The crystal is relaxed with density functional theory in VASP, a plane-wave PAW code, using PBEsol, a GGA functional, with spin. DFT starts from a learned potential's guess (PET-MAD or PET-OMat) where that lies near the starting structure, and from the starting structure too where the guess goes far. A few collinear magnetic orders are tried wherever a moment survives, and the relaxation keeps the starting symmetry unless such an order lowers it. All this is at 0 K, for perfectly ordered crystals, without zero-point energy, spin–orbit coupling, a Hubbard U or long-range dispersion forces. VASP gives the energies, forces and stresses, and our own optimiser moves the atoms and the cell, with the stress corrected for the finite cutoff."}, "values": {"volume_Å3_per_atom": 26.63, "density_g_per_cm3": 5.99, "formation_energy_eV_per_atom": -0.25, "band_gap_eV": 0.77, "least_direct_gap_eV": 0.77, "magnetic_order": "none"}, "structure": {"cell": {"a": 11.814, "b": 3.98, "c": 11.329}, "sites": [["Sb", "4c", 0.024, 0.25, 0.1709], ["Sb", "4c", 0.3508, 0.25, 0.9621], ["Se", "4c", 0.0534, 0.25, 0.6326], ["Se", "4c", 0.2143, 0.25, 0.3039], ["Se", "4c", 0.3706, 0.25, 0.5519]], "relaxed_in": "PBEsol", "starting_structure": "a measured one from the Crystallography Open Database", "before_relaxation": {"space_group": "Pnma", "cell": {"a": 11.68, "b": 3.98, "c": 11.58}, "sites": [["Sb", "4c", 0.0305, 0.25, 0.172], ["Sb", "4c", 0.3522, 0.25, 0.9603], ["Se", "4c", 0.0534, 0.25, 0.6268], ["Se", "4c", 0.2132, 0.25, 0.3065], ["Se", "4c", 0.3698, 0.25, 0.5566]]}}, "measured": ["Measured at an unlisted temperature: a = 11.680 Å, b = 3.980 Å and c = 11.580 Å (Zeitschrift für anorganische und allgemeine Chemie 263, 280, 1953; COD 1537807). The relaxed volume is 1.1% smaller. In the measured cell, the relaxed fractional coordinates put every atom within 0.08 Å of its measured place."], "notes_on_the_results": {"notes": ["Relaxed Sb₂Se₃: space group Pnma, 20 atoms in the primitive cell, 26.63 Å³ per atom, 5.99 g/cm³", "Neighbours: Sb1 has 6 Se (3 at 2.71, 1 at 3.11 and 2 at 3.12 Å) [1 more Se at 3.67 Å]. Sb2 has 7 Se (5 at 2.62 to 3.00 and 2 at 3.44 Å). Se1 has 5 Sb (1 at 2.62, 2 at 3.00 and 2 at 3.12 Å). Se2 has 3 Sb (1 at 2.71 and 2 at 2.79 Å). Se3 has 5 Sb (2 at 2.71, 1 at 3.11 and 2 at 3.44 Å, the nearest two 95° apart). The shortest Sb–Sb distance is 3.98 Å.", "The strongest bonds, judged by their lengths, form layers, and the shortest contact between those is Se–Se at 3.36 Å.", "Formation energy: −0.250 eV per atom, from rhombohedral Sb (space group R-3m) and trigonal Se (space group P3_121).", "Magnetism: no moments survive from a start with parallel spins.", "Band gap (PBEsol): 0.77 eV, direct, at a point near k = (0, 0, 0.22). Here k is in the reciprocal axes of the conventional cell."]}, "run_times": {"this_calculation": ["VASP, PBEsol single point (20 atoms, 12 k-points, spin-polarised, light settings): 4.0 min on 32 vCPUs (AMD EPYC).", "The learned potential PET-OMat, finite-difference Hessian to precondition DFT's relaxation, 3 runs (20 atoms): 10 to 12 s each on 4 vCPUs (AMD EPYC), summing to 33 s.", "VASP, PBEsol relaxation, 3 runs (20 atoms): from 7.2 min (12 k-points, 6 steps) to 12 min (12 k-points, 10 steps) on 32 vCPUs (AMD EPYC), summing to 30 min.", "VASP, PBEsol single point with band energies (20 atoms, 40 k-points, bands at 102 k-points): 8.8 min on 32 vCPUs (Intel Xeon).", "Together these used 23 vCPU-hours."]}}